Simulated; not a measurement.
{"formula": "CeCuNTe", "space_group": "P4/nmm", "property": "relaxed structure and formation energy", "method": {"name": "r²SCAN", "program": "dft", "known_error": "On compounds other than oxides and halides in our tests, it missed measured formation enthalpies by 0.06 eV per atom and volumes by 1.6% on average. Its competing phases and elements may have used any of our builds. Put on one zero, their energies agreed within 0.13 meV per atom in nine of ten, but about one magnetic run in fifty ended in another state."}, "notes": ["A learned potential took the relaxation's first steps, and DFT finished it. No distortion of lower symmetry was looked for, except any that an order of spins or orbitals brings, so the crystal may be unstable against one.", "The values with spin–orbit coupling rest on a further run, with no atom moved. All the others leave it out.", "The hull is built from a list of measured and predicted phases of these elements, in the same method. Most of those were relaxed by a learned potential and then loosely by DFT, which in a few left the potential's cell as it was.", "In our tests the cohesive energies of 22 transition metals missed by 0.4 eV per atom on average, and a compound carries its elements' errors in proportion.", "Our list of phases has no other structure of this formula, so none was compared.", "Its two gaps alone don't show whether spin–orbit coupling has inverted the bands.", "r²SCAN puts Cu's and Ag's filled d levels too high, so such a compound's gap is typically 0.6 to 1.1 eV too narrow, and can close.", "With spin–orbit coupling a gap in r²SCAN is usually too narrow, unless the bands are inverted, so it needn't be nearer the real one than the gap without."], "caution": "Some of these results are doubtful; see the notes after them.", "structure": {"origin_choice": 2, "cell": {"a": 4.052, "c": 9.425}, "sites": [["Ce", "2c", 0.25, 0.25, 0.3848], ["Cu", "2a", 0.75, 0.25, 0], ["N", "2b", 0.75, 0.25, 0.5], ["Te", "2c", 0.25, 0.25, 0.8211]], "relaxed_in": "r²SCAN", "before_relaxation": {"source": "a calculated one, made by putting other elements into a structure from the Materials Project or the Crystallography Open Database and relaxing it with the learned potential PET-OMat", "space_group": "P4/nmm", "origin_choice": 2, "cell": {"a": 4.058, "c": 9.479}, "sites": [["Ce", "2c", 0.25, 0.25, 0.3848], ["Cu", "2a", 0.75, 0.25, 0], ["N", "2b", 0.75, 0.25, 0.5], ["Te", "2c", 0.25, 0.25, 0.8191]]}}, "values": {"formation_energy_eV_per_atom": -1.148, "energy_above_hull_meV_per_atom": 2, "cohesive_energy_eV_per_atom": 4.88, "band_gap_eV": 0.27, "gap_is_direct": false, "least_direct_gap_eV": 0.29, "density_g_per_cm3": 7.41, "volume_Å3_per_atom": 19.34, "magnetic_order": "none", "formation_energy_with_spin_orbit_eV_per_atom": -1.147, "band_gap_with_spin_orbit_eV": 0.11, "least_direct_gap_with_spin_orbit_eV": 0.11, "dimensions_of_bonding": 3, "is_polar": false, "nearest_neighbours_Å": {"Ce–N": 2.3, "Cu–Te": 2.64}, "neighbours": {"Ce": "4 N at 2.30 Å, 4 Te at 3.46 Å and 4 Ce at 3.60 Å [CeN₄Te₄ square antiprism; 1 more Te at 4.11 Å]", "Cu": "4 Te at 2.64 Å and 4 Cu at 2.86 Å [CuTe₄ tetrahedron, angles 100 to 114°]", "N": "4 Ce at 2.30 Å", "Te": "4 Cu at 2.64 Å and 4 Ce at 3.46 Å"}, "lowest_mixture_of_other_formulas": [{"formula": "Ce2N2Te", "space_group": "I4/mmm", "share_of_atoms": 0.625, "formation_energy_eV_per_atom": -1.794, "structure_is_by_analogy": true}, {"formula": "Cu7Te4", "space_group": "P-3m1", "share_of_atoms": 0.344, "formation_energy_eV_per_atom": -0.081, "structure_is_from": "OQMD"}, {"formula": "Cu", "share_of_atoms": 0.031}], "energy_above_that_mixture_meV_per_atom": 2}, "notes_on_the_results": {"notes": ["With a gap as narrow as this crystal's, r²SCAN can put the wrong valley lowest, as it does in Ge.", "Through its 4 N and 4 Te, Ce shares faces with 4 Ce, edges with 4 Ce and 4 Cu, and corners with 4 Ce and 8 Cu. Through its 4 Te, Cu shares edges with 4 Ce and 4 Cu, and corners with 8 Ce and 4 Cu (Cu–Te–Cu 100°).", "The formation energy is relative to fcc Ce, fcc Cu, N₂ molecules and trigonal Te.", "No moments survive from a start with parallel spins.", "The band gap is indirect, from Γ to a point near k = (0.42, 0, 0.5). The least direct gap lies at Γ. Here k is in the reciprocal axes of the conventional cell."]}, "run_times": {"relaxation_and_ground_state": ["r²SCAN single point, 5 runs (8 atoms): from 6 s (72 k-points, light settings) to 11 s (256 k-points) on 4 vCPUs, summing to 41 s.", "r²SCAN relaxation (8 atoms, 147 k-points, 3 steps): 9 s on 4 vCPUs (Intel Xeon).", "r²SCAN single point with band energies, 3 runs (8 atoms, 144 k-points): from 8 s (bands at 3 k-points) to 16 s (bands at 103 k-points) on 4 vCPUs, summing to 33 s.", "r²SCAN+SOC single point with band energies (8 atoms, 72 k-points, bands at 11 k-points): 21 s on 4 vCPUs (Intel Xeon).", "r²SCAN+SOC single point with band energies (8 atoms, 72 k-points, with a search for the band edges over many further k-points): 13 s on 16 vCPUs (AMD EPYC).", "Together these used 10 vCPU-minutes."]}}